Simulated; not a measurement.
{"material": "amorphous La₀.₈Hf₀.₂O₁.₆ on GaN", "family": "amorphous insulators on GaN and silicon carbide", "design": {"channel": "GaN", "host": "La", "guest": "Hf", "share": 0.2, "nitrogen": 0}, "what": "one periodic stack of amorphous La₀.₈Hf₀.₂O₁.₆ and GaN(0001), with two interfaces", "formula": "Ga120Hf7La28H18N120O65", "method": "Quenched from the melt with the learned potential PET-MAD, and partly relaxed in r²SCAN with the channel's inner planes held. The barriers use this stack's line-up, HSE06 edges for the channel, and dielectric-dependent PBE0 edges for the vibrating glass. The channel is two mirrored halves, whose backs are capped with hydrogen and face each other across a gap.", "check_against_measurements": {"summary": "Barriers for holes were compared with 18 photoemission values from three groups, mostly of simple oxides on GaN. A change of insulator within one group's values was 0.63 eV off, against 1.03 eV for predicting no change, but among the metal oxides alone it was hardly better than predicting no change. Barriers for electrons failed the same check (1.6 eV off, no better than no change), and oxynitrides, the interface's own dipole and the other properties are unchecked.", "properties": {"barrier for holes": {"bar": "missed, with an error in a change of 0.63 eV, where 0.5 was allowed and predicting no change gives 1.03", "least_change_taken_as_resolved": "0.65 eV"}}, "failed": {"barrier for electrons": "an error in a change of 1.63 eV, against a bar of 0.50 and 1.60 for predicting no change"}}, "known_limit": "Against 12 measured cases on GaN and SiC, ten of this method's conduction edges were within about 0.8 eV, as often high as low. MgO's was about 3 eV too low, and that of an oxide of Al and Ti 1.5 eV too high. So a change in the barrier for electrons between insulators was no better than predicting none.", "caveats": ["By our own rule, a cell is partly crystallised if its cations' strongest Bragg peak is over half a perfect crystal's. Glassy ones have 0.15 to 0.4 of it, and some lie between.", "The hybrid's gaps of these glasses can miss those of real films by about 2 eV either way. Silica's is 9.9 eV against a measured 8.9 (Afanas'ev and Stesmans, 2000), and MgO's barriers on GaN are 2.3 eV for holes and 0.1 for electrons, against a measured 1.2 and 2.8 (Supardan and colleagues, 2019)."], "against_photoemission": "This very pair wasn't compared. In the check's La₂O₃ on GaN, the barrier for holes is 0.97 eV below one group's measured value. This design may miss by another amount.", "quench_ps": 13.8, "partly_crystallised": false, "strongest_bragg_peak_of_the_cations": 0.448, "barriers_ev": {"electrons": 1.757, "holes": 0.455}, "r2scan_gap_at_one_k_point_ev": 2.009, "largest_force_left_ev_angstrom": 0.075, "structure_from_learned_potential": {"lattice_angstrom": [[9.567, 5.524, 0.0], [-9.567, 5.524, 0.0], [0.0, 0.0, 46.181]], "sites_fractional": [["Ga", 0.0041, 0.5036, 0.6087], ["Ga", 0.1696, 0.8394, 0.6068], ["Ga", 0.0061, 0.0056, 0.6058], ["Ga", 0.1674, 0.3342, 0.6068], ["Ga", 0.3456, 0.6662, 0.6082], ["Ga", 0.3355, 0.1687, 0.607], ["Ga", 0.5122, 0.5067, 0.6086], ["Ga", 0.6757, 0.8409, 0.6051], ["Ga", 0.4925, 0.9922, 0.6067], ["Ga", 0.6669, 0.3293, 0.6096], ["Ga", 0.836, 0.6692, 0.5978], ["Ga", 0.8353, 0.1644, 0.6089], ["N", 0.1749, 0.6701, 0.5955], ["N", 0.3331, 0.0026, 0.5922], ["N", 0.1707, 0.1705, 0.5925], ["N", 0.3403, 0.4991, 0.5939], ["N", 0.5052, 0.8326, 0.5927], ["N", 0.5056, 0.3365, 0.5946], ["N", 0.6706, 0.6714, 0.5918], ["N", 0.8406, 0.0056, 0.5923], ["N", 0.6662, 0.1625, 0.595], ["N", 0.8345, 0.4996, 0.594], ["N", 0.0025, 0.8362, 0.5921], ["N", 0.9983, 0.3351, 0.5942], ["Ga", 0.1683, 0.667, 0.5521], ["Ga", 0.3337, 0.0009, 0.5507], ["Ga", 0.1678, 0.1678, 0.5508], ["Ga", 0.3342, 0.4998, 0.5516], ["Ga", 0.4999, 0.8331, 0.5509], ["Ga", 0.5008, 0.3338, 0.552], ["Ga", 0.6644, 0.6667, 0.5496], ["Ga", 0.8344, 0.0015, 0.5507], ["Ga", 0.6668, 0.1658, 0.5521], ["Ga", 0.8332, 0.4969, 0.5506], ["Ga", 0.0026, 0.836, 0.5496], ["Ga", 0.9994, 0.3329, 0.5517], ["N", 0.0, 0.5, 0.5375], ["N", 0.1667, 0.8333, 0.5375], ["N", 0.0, 0.0, 0.5375], ["N", 0.1667, 0.3333, 0.5375], ["N", 0.3333, 0.6667, 0.5375], ["N", 0.3333, 0.1667, 0.5375], ["N", 0.5, 0.5, 0.5375], ["N", 0.6667, 0.8333, 0.5375], ["N", 0.5, 0.0, 0.5375], ["N", 0.6667, 0.3333, 0.5375], ["N", 0.8333, 0.6667, 0.5375], ["N", 0.8333, 0.1667, 0.5375], ["Ga", 0.0, 0.5, 0.4951], ["Ga", 0.1667, 0.8333, 0.4951], ["Ga", 0.0, 0.0, 0.4951], ["Ga", 0.1667, 0.3333, 0.4951], ["Ga", 0.3333, 0.6667, 0.4951], ["Ga", 0.3333, 0.1667, 0.4951], ["Ga", 0.5, 0.5, 0.4951], ["Ga", 0.6667, 0.8333, 0.4951], ["Ga", 0.5, 0.0, 0.4951], ["Ga", 0.6667, 0.3333, 0.4951], ["Ga", 0.8333, 0.6667, 0.4951], ["Ga", 0.8333, 0.1667, 0.4951], ["N", 0.1667, 0.6667, 0.4812], ["N", 0.3333, 1.0, 0.4812], ["N", 0.1667, 0.1667, 0.4812], ["N", 0.3333, 0.5, 0.4812], ["N", 0.5, 0.8333, 0.4812], ["N", 0.5, 0.3333, 0.4812], ["N", 0.6667, 0.6667, 0.4812], ["N", 0.8333, 1.0, 0.4812], ["N", 0.6667, 0.1667, 0.4812], ["N", 0.8333, 0.5, 0.4812], ["N", 0.0, 0.8333, 0.4812], ["N", 1.0, 0.3333, 0.4812], ["Ga", 0.1667, 0.6667, 0.4388], ["Ga", 0.3333, 1.0, 0.4388], ["Ga", 0.1667, 0.1667, 0.4388], ["Ga", 0.3333, 0.5, 0.4388], ["Ga", 0.5, 0.8333, 0.4388], ["Ga", 0.5, 0.3333, 0.4388], ["Ga", 0.6667, 0.6667, 0.4388], ["Ga", 0.8333, 1.0, 0.4388], ["Ga", 0.6667, 0.1667, 0.4388], ["Ga", 0.8333, 0.5, 0.4388], ["Ga", 0.0, 0.8333, 0.4388], ["Ga", 1.0, 0.3333, 0.4388], ["N", 0.0, 0.5, 0.425], ["N", 0.1667, 0.8333, 0.425], ["N", 0.0, 0.0, 0.425], ["N", 0.1667, 0.3333, 0.425], ["N", 0.3333, 0.6667, 0.425], ["N", 0.3333, 0.1667, 0.425], ["N", 0.5, 0.5, 0.425], ["N", 0.6667, 0.8333, 0.425], ["N", 0.5, 0.0, 0.425], ["N", 0.6667, 0.3333, 0.425], ["N", 0.8333, 0.6667, 0.425], ["N", 0.8333, 0.1667, 0.425], ["Ga", 0.0, 0.5, 0.3826], ["Ga", 0.1667, 0.8333, 0.3826], ["Ga", 0.0, 0.0, 0.3826], ["Ga", 0.1667, 0.3333, 0.3826], ["Ga", 0.3333, 0.6667, 0.3826], ["Ga", 0.3333, 0.1667, 0.3826], ["Ga", 0.5, 0.5, 0.3826], ["Ga", 0.6667, 0.8333, 0.3826], ["Ga", 0.5, 0.0, 0.3826], ["Ga", 0.6667, 0.3333, 0.3826], ["Ga", 0.8333, 0.6667, 0.3826], ["Ga", 0.8333, 0.1667, 0.3826], ["N", 0.1667, 0.6667, 0.3687], ["N", 0.3333, 1.0, 0.3687], ["N", 0.1667, 0.1667, 0.3687], ["N", 0.3333, 0.5, 0.3687], ["N", 0.5, 0.8333, 0.3687], ["N", 0.5, 0.3333, 0.3687], ["N", 0.6667, 0.6667, 0.3687], ["N", 0.8333, 1.0, 0.3687], ["N", 0.6667, 0.1667, 0.3687], ["N", 0.8333, 0.5, 0.3687], ["N", 0.0, 0.8333, 0.3687], ["N", 1.0, 0.3333, 0.3687], ["H", 0.3333, 1.0, 0.3467], ["H", 0.1667, 0.1667, 0.3467], ["H", 0.3333, 0.5, 0.3467], ["H", 0.5, 0.8333, 0.3467], ["H", 0.6667, 0.6667, 0.3467], ["H", 0.6667, 0.1667, 0.3467], ["H", 0.8333, 0.5, 0.3467], ["H", 0.0, 0.8333, 0.3467], ["H", 1.0, 0.3333, 0.3467], ["Ga", 0.992, 0.4927, 0.9977], ["Ga", 0.1649, 0.8284, 0.998], ["Ga", 0.9987, 0.9954, 0.9981], ["Ga", 0.1552, 0.3233, 0.9995], ["Ga", 0.3279, 0.6599, 0.0004], ["Ga", 0.3355, 0.1772, 0.9999], ["Ga", 0.497, 0.5007, 0.0075], ["Ga", 0.6618, 0.8379, 0.997], ["Ga", 0.4927, 0.0052, 0.998], ["Ga", 0.6673, 0.3356, 0.0104], ["Ga", 0.8301, 0.667, 0.9981], ["Ga", 0.8279, 0.1667, 0.0006], ["N", 0.1607, 0.6602, 0.0129], ["N", 0.3272, 0.0025, 0.0128], ["N", 0.1628, 0.163, 0.014], ["N", 0.3261, 0.4918, 0.0143], ["N", 0.4948, 0.836, 0.0121], ["N", 0.5011, 0.3371, 0.0165], ["N", 0.6638, 0.6703, 0.0129], ["N", 0.8308, 0.9982, 0.0126], ["N", 0.6591, 0.1642, 0.0152], ["N", 0.8324, 0.5044, 0.0145], ["N", 0.9975, 0.8285, 0.0128], ["N", 0.9945, 0.3318, 0.0143], ["Ga", 0.1655, 0.6662, 0.0555], ["Ga", 0.3322, 0.9997, 0.0554], ["Ga", 0.1654, 0.1657, 0.0559], ["Ga", 0.3301, 0.4987, 0.0572], ["Ga", 0.4999, 0.8341, 0.0552], ["Ga", 0.4979, 0.3321, 0.059], ["Ga", 0.6689, 0.6697, 0.0564], ["Ga", 0.8338, 0.9995, 0.0553], ["Ga", 0.6657, 0.1633, 0.0577], ["Ga", 0.8369, 0.5039, 0.0572], ["Ga", 0.0009, 0.8337, 0.0553], ["Ga", 0.9995, 0.3337, 0.0561], ["N", 0.0, 0.5, 0.0701], ["N", 0.1667, 0.8333, 0.0701], ["N", 0.0, 0.0, 0.0701], ["N", 0.1667, 0.3333, 0.0701], ["N", 0.3333, 0.6667, 0.0701], ["N", 0.3333, 0.1667, 0.0701], ["N", 0.5, 0.5, 0.0701], ["N", 0.6667, 0.8333, 0.0701], ["N", 0.5, 0.0, 0.0701], ["N", 0.6667, 0.3333, 0.0701], ["N", 0.8333, 0.6667, 0.0701], ["N", 0.8333, 0.1667, 0.0701], ["Ga", 0.0, 0.5, 0.1125], ["Ga", 0.1667, 0.8333, 0.1125], ["Ga", 0.0, 0.0, 0.1125], ["Ga", 0.1667, 0.3333, 0.1125], ["Ga", 0.3333, 0.6667, 0.1125], ["Ga", 0.3333, 0.1667, 0.1125], ["Ga", 0.5, 0.5, 0.1125], ["Ga", 0.6667, 0.8333, 0.1125], ["Ga", 0.5, 0.0, 0.1125], ["Ga", 0.6667, 0.3333, 0.1125], ["Ga", 0.8333, 0.6667, 0.1125], ["Ga", 0.8333, 0.1667, 0.1125], ["N", 0.1667, 0.6667, 0.1263], ["N", 0.3333, 1.0, 0.1263], ["N", 0.1667, 0.1667, 0.1263], ["N", 0.3333, 0.5, 0.1263], ["N", 0.5, 0.8333, 0.1263], ["N", 0.5, 0.3333, 0.1263], ["N", 0.6667, 0.6667, 0.1263], ["N", 0.8333, 1.0, 0.1263], ["N", 0.6667, 0.1667, 0.1263], ["N", 0.8333, 0.5, 0.1263], ["N", 0.0, 0.8333, 0.1263], ["N", 1.0, 0.3333, 0.1263], ["Ga", 0.1667, 0.6667, 0.1687], ["Ga", 0.3333, 1.0, 0.1687], ["Ga", 0.1667, 0.1667, 0.1687], ["Ga", 0.3333, 0.5, 0.1687], ["Ga", 0.5, 0.8333, 0.1687], ["Ga", 0.5, 0.3333, 0.1687], ["Ga", 0.6667, 0.6667, 0.1687], ["Ga", 0.8333, 1.0, 0.1687], ["Ga", 0.6667, 0.1667, 0.1687], ["Ga", 0.8333, 0.5, 0.1687], ["Ga", 0.0, 0.8333, 0.1687], ["Ga", 1.0, 0.3333, 0.1687], ["N", 0.0, 0.5, 0.1826], ["N", 0.1667, 0.8333, 0.1826], ["N", 0.0, 0.0, 0.1826], ["N", 0.1667, 0.3333, 0.1826], ["N", 0.3333, 0.6667, 0.1826], ["N", 0.3333, 0.1667, 0.1826], ["N", 0.5, 0.5, 0.1826], ["N", 0.6667, 0.8333, 0.1826], ["N", 0.5, 0.0, 0.1826], ["N", 0.6667, 0.3333, 0.1826], ["N", 0.8333, 0.6667, 0.1826], ["N", 0.8333, 0.1667, 0.1826], ["Ga", 0.0, 0.5, 0.225], ["Ga", 0.1667, 0.8333, 0.225], ["Ga", 0.0, 0.0, 0.225], ["Ga", 0.1667, 0.3333, 0.225], ["Ga", 0.3333, 0.6667, 0.225], ["Ga", 0.3333, 0.1667, 0.225], ["Ga", 0.5, 0.5, 0.225], ["Ga", 0.6667, 0.8333, 0.225], ["Ga", 0.5, 0.0, 0.225], ["Ga", 0.6667, 0.3333, 0.225], ["Ga", 0.8333, 0.6667, 0.225], ["Ga", 0.8333, 0.1667, 0.225], ["N", 0.1667, 0.6667, 0.2388], ["N", 0.3333, 1.0, 0.2388], ["N", 0.1667, 0.1667, 0.2388], ["N", 0.3333, 0.5, 0.2388], ["N", 0.5, 0.8333, 0.2388], ["N", 0.5, 0.3333, 0.2388], ["N", 0.6667, 0.6667, 0.2388], ["N", 0.8333, 1.0, 0.2388], ["N", 0.6667, 0.1667, 0.2388], ["N", 0.8333, 0.5, 0.2388], ["N", 0.0, 0.8333, 0.2388], ["N", 1.0, 0.3333, 0.2388], ["H", 0.3333, 1.0, 0.2609], ["H", 0.1667, 0.1667, 0.2609], ["H", 0.3333, 0.5, 0.2609], ["H", 0.5, 0.8333, 0.2609], ["H", 0.6667, 0.6667, 0.2609], ["H", 0.6667, 0.1667, 0.2609], ["H", 0.8333, 0.5, 0.2609], ["H", 0.0, 0.8333, 0.2609], ["H", 1.0, 0.3333, 0.2609], ["La", 0.9981, 0.6365, 0.9274], ["O", 0.942, 0.3038, 0.7655], ["O", 0.6802, 0.0379, 0.7601], ["La", 0.8745, 0.093, 0.799], ["O", 0.8608, 0.9262, 0.7601], ["La", 0.3369, 0.5569, 0.7433], ["La", 0.7659, 0.73, 0.7953], ["O", 0.7403, 0.1444, 0.901], ["O", 0.008, 0.9877, 0.9584], ["O", 0.1934, 0.0214, 0.7555], ["O", 0.6088, 0.1471, 0.8381], ["O", 0.3795, 0.6603, 0.648], ["O", 0.1693, 0.3726, 0.7099], ["La", 0.2402, 0.7451, 0.6719], ["O", 0.3337, 0.6308, 0.9616], ["O", 0.3468, 0.5839, 0.7982], ["La", 0.1376, 0.2398, 0.8628], ["O", 0.1577, 0.3387, 0.646], ["La", 0.2988, 0.6386, 0.859], ["O", 0.1461, 0.8512, 0.6459], ["La", 0.928, 0.1248, 0.9318], ["O", 0.5692, 0.1408, 0.7207], ["O", 0.2928, 0.8363, 0.8245], ["O", 0.4691, 0.5659, 0.7027], ["O", 0.7979, 0.9022, 0.9016], ["Hf", 0.1867, 0.0202, 0.6743], ["O", 0.1019, 0.0975, 0.902], ["O", 0.1772, 0.8779, 0.8962], ["O", 0.1162, 0.178, 0.7974], ["O", 0.0235, 0.9919, 0.6996], ["La", 0.6067, 0.1012, 0.6753], ["La", 0.3835, 0.027, 0.866], ["O", 0.4828, 0.03, 0.9581], ["O", 0.59, 0.447, 0.8261], ["O", 0.0187, 0.6446, 0.6993], ["O", 0.8327, 0.4146, 0.8208], ["O", 0.5442, 0.5845, 0.9157], ["O", 0.2326, 0.7025, 0.7565], ["La", 0.4055, 0.8217, 0.9335], ["Hf", 0.6269, 0.2969, 0.8114], ["O", 0.126, 0.3019, 0.9605], ["La", 0.3514, 0.3735, 0.8078], ["O", 0.8378, 0.0947, 0.7072], ["La", 0.668, 0.2459, 0.9356], ["La", 0.2716, 0.4538, 0.9283], ["O", 0.7782, 0.4218, 0.8999], ["O", 0.4706, 0.2205, 0.898], ["O", 0.6577, 0.8743, 0.8165], ["La", 0.1573, 0.9708, 0.8047], ["O", 0.8136, 0.6596, 0.9582], ["La", 0.8813, 0.3403, 0.8679], ["Hf", 0.5557, 0.7157, 0.6734], ["O", 0.2279, 0.6227, 0.9061], ["La", 0.0939, 0.79, 0.7383], ["O", 0.2624, 0.9255, 0.699], ["La", 0.4236, 0.1939, 0.7451], ["Hf", 0.8666, 0.9816, 0.6735], ["La", 0.1002, 0.1643, 0.7391], ["La", 0.5892, 0.4514, 0.882], ["Hf", 0.7, 0.8983, 0.7334], ["O", 0.2871, 0.1887, 0.7036], ["O", 0.0571, 0.3241, 0.8987], ["O", 0.3537, 0.4483, 0.8617], ["O", 0.4589, 0.8647, 0.8822], ["O", 0.5685, 0.739, 0.7572], ["O", 0.8186, 0.353, 0.7048], ["O", 0.999, 0.5201, 0.6484], ["O", 0.8332, 0.6842, 0.8987], ["O", 0.6737, 0.3162, 0.7678], ["La", 0.99, 0.8877, 0.8757], ["O", 0.9649, 0.7075, 0.7823], ["O", 0.748, 0.8035, 0.6973], ["La", 0.037, 0.5297, 0.7957], ["O", 0.8999, 0.1474, 0.8471], ["O", 0.0187, 0.0101, 0.6454], ["O", 0.213, 0.0758, 0.8481], ["O", 0.4455, 0.9488, 0.6446], ["La", 0.4541, 0.8324, 0.7919], ["La", 0.6866, 0.9663, 0.867], ["O", 0.4172, 0.188, 0.7973], ["O", 0.8347, 0.1379, 0.6494], ["O", 0.941, 0.4705, 0.9597], ["O", 0.7078, 0.8508, 0.6445], ["O", 0.1791, 0.8188, 0.9579], ["O", 0.7908, 0.1662, 0.9624], ["O", 0.375, 0.2407, 0.9625], ["O", 0.3266, 0.1678, 0.6466], ["Hf", 0.726, 0.7353, 0.9301], ["O", 0.9246, 0.8833, 0.824], ["La", 0.9985, 0.3406, 0.6786], ["La", 0.8168, 0.5267, 0.6772], ["La", 0.2293, 0.0478, 0.9365], ["O", 0.3417, 0.3568, 0.7574], ["O", 0.6544, 0.8318, 0.9569], ["O", 0.5426, 0.8605, 0.6982], ["Hf", 0.7603, 0.2363, 0.7423], ["La", 0.3467, 0.3725, 0.6735], ["O", 0.5593, 0.5435, 0.6476], ["O", 0.6842, 0.3262, 0.649], ["O", 0.0942, 0.4752, 0.8394]]}, "structure_after_r2scan": {"lattice_angstrom": [[9.567, 5.524, 0.0], [-9.567, 5.524, 0.0], [0.0, 0.0, 46.181]], "sites_fractional": [["Ga", 0.003, 0.5032, 0.6087], ["Ga", 0.1681, 0.8376, 0.6076], ["Ga", 0.003, 0.0022, 0.6062], ["Ga", 0.1636, 0.3317, 0.6074], ["Ga", 0.3436, 0.6632, 0.6094], ["Ga", 0.333, 0.1662, 0.6072], ["Ga", 0.5108, 0.5054, 0.6084], ["Ga", 0.6725, 0.8399, 0.6062], ["Ga", 0.4907, 0.9896, 0.6076], ["Ga", 0.6649, 0.3293, 0.6092], ["Ga", 0.8347, 0.6685, 0.5985], ["Ga", 0.8344, 0.1648, 0.6093], ["N", 0.1746, 0.6694, 0.5956], ["N", 0.3323, 0.0009, 0.5926], ["N", 0.1677, 0.168, 0.5928], ["N", 0.3377, 0.4966, 0.5943], ["N", 0.5021, 0.83, 0.5931], ["N", 0.5028, 0.3347, 0.5943], ["N", 0.6697, 0.6719, 0.5921], ["N", 0.838, 0.0042, 0.5928], ["N", 0.6643, 0.1613, 0.5953], ["N", 0.833, 0.4989, 0.5939], ["N", 0.0019, 0.8346, 0.5921], ["N", 0.9968, 0.3344, 0.594], ["Ga", 0.1687, 0.6672, 0.5525], ["Ga", 0.3337, 0.0007, 0.5511], ["Ga", 0.1674, 0.1676, 0.5512], ["Ga", 0.3337, 0.4996, 0.552], ["Ga", 0.4995, 0.8327, 0.5514], ["Ga", 0.5002, 0.3334, 0.552], ["Ga", 0.6646, 0.6672, 0.55], ["Ga", 0.8341, 0.0014, 0.5511], ["Ga", 0.6663, 0.1653, 0.5525], ["Ga", 0.8332, 0.4972, 0.5508], ["Ga", 0.0025, 0.8358, 0.55], ["Ga", 0.9992, 0.3328, 0.5519], ["N", 0.0, 0.5, 0.5375], ["N", 0.1667, 0.8333, 0.5375], ["N", 0.0, 0.0, 0.5375], ["N", 0.1667, 0.3333, 0.5375], ["N", 0.3333, 0.6667, 0.5375], ["N", 0.3333, 0.1667, 0.5375], ["N", 0.5, 0.5, 0.5375], ["N", 0.6667, 0.8333, 0.5375], ["N", 0.5, 0.0, 0.5375], ["N", 0.6667, 0.3333, 0.5375], ["N", 0.8333, 0.6667, 0.5375], ["N", 0.8333, 0.1667, 0.5375], ["Ga", 0.0, 0.5, 0.4951], ["Ga", 0.1667, 0.8333, 0.4951], ["Ga", 0.0, 0.0, 0.4951], ["Ga", 0.1667, 0.3333, 0.4951], ["Ga", 0.3333, 0.6667, 0.4951], ["Ga", 0.3333, 0.1667, 0.4951], ["Ga", 0.5, 0.5, 0.4951], ["Ga", 0.6667, 0.8333, 0.4951], ["Ga", 0.5, 0.0, 0.4951], ["Ga", 0.6667, 0.3333, 0.4951], ["Ga", 0.8333, 0.6667, 0.4951], ["Ga", 0.8333, 0.1667, 0.4951], ["N", 0.1667, 0.6667, 0.4812], ["N", 0.3333, 1.0, 0.4812], ["N", 0.1667, 0.1667, 0.4812], ["N", 0.3333, 0.5, 0.4812], ["N", 0.5, 0.8333, 0.4812], ["N", 0.5, 0.3333, 0.4812], ["N", 0.6667, 0.6667, 0.4812], ["N", 0.8333, 1.0, 0.4812], ["N", 0.6667, 0.1667, 0.4812], ["N", 0.8333, 0.5, 0.4812], ["N", 0.0, 0.8333, 0.4812], ["N", 1.0, 0.3333, 0.4812], ["Ga", 0.1667, 0.6667, 0.4388], ["Ga", 0.3333, 1.0, 0.4388], ["Ga", 0.1667, 0.1667, 0.4388], ["Ga", 0.3333, 0.5, 0.4388], ["Ga", 0.5, 0.8333, 0.4388], ["Ga", 0.5, 0.3333, 0.4388], ["Ga", 0.6667, 0.6667, 0.4388], ["Ga", 0.8333, 1.0, 0.4388], ["Ga", 0.6667, 0.1667, 0.4388], ["Ga", 0.8333, 0.5, 0.4388], ["Ga", 0.0, 0.8333, 0.4388], ["Ga", 1.0, 0.3333, 0.4388], ["N", 0.0, 0.5, 0.425], ["N", 0.1667, 0.8333, 0.425], ["N", 0.0, 0.0, 0.425], ["N", 0.1667, 0.3333, 0.425], ["N", 0.3333, 0.6667, 0.425], ["N", 0.3333, 0.1667, 0.425], ["N", 0.5, 0.5, 0.425], ["N", 0.6667, 0.8333, 0.425], ["N", 0.5, 0.0, 0.425], ["N", 0.6667, 0.3333, 0.425], ["N", 0.8333, 0.6667, 0.425], ["N", 0.8333, 0.1667, 0.425], ["Ga", 0.0, 0.5, 0.3826], ["Ga", 0.1667, 0.8333, 0.3826], ["Ga", 0.0, 0.0, 0.3826], ["Ga", 0.1667, 0.3333, 0.3826], ["Ga", 0.3333, 0.6667, 0.3826], ["Ga", 0.3333, 0.1667, 0.3826], ["Ga", 0.5, 0.5, 0.3826], ["Ga", 0.6667, 0.8333, 0.3826], ["Ga", 0.5, 0.0, 0.3826], ["Ga", 0.6667, 0.3333, 0.3826], ["Ga", 0.8333, 0.6667, 0.3826], ["Ga", 0.8333, 0.1667, 0.3826], ["N", 0.1667, 0.6667, 0.3687], ["N", 0.3333, 1.0, 0.3687], ["N", 0.1667, 0.1667, 0.3687], ["N", 0.3333, 0.5, 0.3687], ["N", 0.5, 0.8333, 0.3687], ["N", 0.5, 0.3333, 0.3687], ["N", 0.6667, 0.6667, 0.3687], ["N", 0.8333, 1.0, 0.3687], ["N", 0.6667, 0.1667, 0.3687], ["N", 0.8333, 0.5, 0.3687], ["N", 0.0, 0.8333, 0.3687], ["N", 1.0, 0.3333, 0.3687], ["H", 0.3333, 1.0, 0.3467], ["H", 0.1667, 0.1667, 0.3467], ["H", 0.3333, 0.5, 0.3467], ["H", 0.5, 0.8333, 0.3467], ["H", 0.6667, 0.6667, 0.3467], ["H", 0.6667, 0.1667, 0.3467], ["H", 0.8333, 0.5, 0.3467], ["H", 0.0, 0.8333, 0.3467], ["H", 1.0, 0.3333, 0.3467], ["Ga", 0.0014, 0.4978, 0.9985], ["Ga", 0.1641, 0.8306, 0.9981], ["Ga", 0.9987, 0.9973, 0.9985], ["Ga", 0.1598, 0.3232, 0.9983], ["Ga", 0.3316, 0.6644, 0.9986], ["Ga", 0.3423, 0.1728, 0.0003], ["Ga", 0.4993, 0.5024, 0.0072], ["Ga", 0.6661, 0.8385, 0.9984], ["Ga", 0.4943, 0.9985, 0.9986], ["Ga", 0.668, 0.335, 0.0092], ["Ga", 0.8314, 0.6671, 0.998], ["Ga", 0.8291, 0.1705, 0.0003], ["N", 0.1666, 0.6657, 0.0134], ["N", 0.3299, 0.9991, 0.0137], ["N", 0.1691, 0.1637, 0.0136], ["N", 0.3283, 0.4949, 0.0133], ["N", 0.4979, 0.8331, 0.0131], ["N", 0.5032, 0.339, 0.0167], ["N", 0.6668, 0.67, 0.0137], ["N", 0.8334, 0.0031, 0.0133], ["N", 0.6591, 0.1638, 0.0154], ["N", 0.8351, 0.5032, 0.014], ["N", 0.9967, 0.8295, 0.0132], ["N", 0.9999, 0.3327, 0.0141], ["Ga", 0.1669, 0.6673, 0.0553], ["Ga", 0.3324, 0.9989, 0.0555], ["Ga", 0.1662, 0.1659, 0.0555], ["Ga", 0.3299, 0.4992, 0.0563], ["Ga", 0.4997, 0.8333, 0.0553], ["Ga", 0.4984, 0.3325, 0.0587], ["Ga", 0.6691, 0.6695, 0.0564], ["Ga", 0.834, 0.0004, 0.0554], ["Ga", 0.6655, 0.1635, 0.0574], ["Ga", 0.8367, 0.5035, 0.0566], ["Ga", 0.0007, 0.8337, 0.0552], ["Ga", 0.0003, 0.3335, 0.0557], ["N", 0.0, 0.5, 0.0701], ["N", 0.1667, 0.8333, 0.0701], ["N", 0.0, 0.0, 0.0701], ["N", 0.1667, 0.3333, 0.0701], ["N", 0.3333, 0.6667, 0.0701], ["N", 0.3333, 0.1667, 0.0701], ["N", 0.5, 0.5, 0.0701], ["N", 0.6667, 0.8333, 0.0701], ["N", 0.5, 0.0, 0.0701], ["N", 0.6667, 0.3333, 0.0701], ["N", 0.8333, 0.6667, 0.0701], ["N", 0.8333, 0.1667, 0.0701], ["Ga", 0.0, 0.5, 0.1125], ["Ga", 0.1667, 0.8333, 0.1125], ["Ga", 0.0, 0.0, 0.1125], ["Ga", 0.1667, 0.3333, 0.1125], ["Ga", 0.3333, 0.6667, 0.1125], ["Ga", 0.3333, 0.1667, 0.1125], ["Ga", 0.5, 0.5, 0.1125], ["Ga", 0.6667, 0.8333, 0.1125], ["Ga", 0.5, 0.0, 0.1125], ["Ga", 0.6667, 0.3333, 0.1125], ["Ga", 0.8333, 0.6667, 0.1125], ["Ga", 0.8333, 0.1667, 0.1125], ["N", 0.1667, 0.6667, 0.1263], ["N", 0.3333, 1.0, 0.1263], ["N", 0.1667, 0.1667, 0.1263], ["N", 0.3333, 0.5, 0.1263], ["N", 0.5, 0.8333, 0.1263], ["N", 0.5, 0.3333, 0.1263], ["N", 0.6667, 0.6667, 0.1263], ["N", 0.8333, 1.0, 0.1263], ["N", 0.6667, 0.1667, 0.1263], ["N", 0.8333, 0.5, 0.1263], ["N", 0.0, 0.8333, 0.1263], ["N", 1.0, 0.3333, 0.1263], ["Ga", 0.1667, 0.6667, 0.1687], ["Ga", 0.3333, 1.0, 0.1687], ["Ga", 0.1667, 0.1667, 0.1687], ["Ga", 0.3333, 0.5, 0.1687], ["Ga", 0.5, 0.8333, 0.1687], ["Ga", 0.5, 0.3333, 0.1687], ["Ga", 0.6667, 0.6667, 0.1687], ["Ga", 0.8333, 1.0, 0.1687], ["Ga", 0.6667, 0.1667, 0.1687], ["Ga", 0.8333, 0.5, 0.1687], ["Ga", 0.0, 0.8333, 0.1687], ["Ga", 1.0, 0.3333, 0.1687], ["N", 0.0, 0.5, 0.1826], ["N", 0.1667, 0.8333, 0.1826], ["N", 0.0, 0.0, 0.1826], ["N", 0.1667, 0.3333, 0.1826], ["N", 0.3333, 0.6667, 0.1826], ["N", 0.3333, 0.1667, 0.1826], ["N", 0.5, 0.5, 0.1826], ["N", 0.6667, 0.8333, 0.1826], ["N", 0.5, 0.0, 0.1826], ["N", 0.6667, 0.3333, 0.1826], ["N", 0.8333, 0.6667, 0.1826], ["N", 0.8333, 0.1667, 0.1826], ["Ga", 0.0, 0.5, 0.225], ["Ga", 0.1667, 0.8333, 0.225], ["Ga", 0.0, 0.0, 0.225], ["Ga", 0.1667, 0.3333, 0.225], ["Ga", 0.3333, 0.6667, 0.225], ["Ga", 0.3333, 0.1667, 0.225], ["Ga", 0.5, 0.5, 0.225], ["Ga", 0.6667, 0.8333, 0.225], ["Ga", 0.5, 0.0, 0.225], ["Ga", 0.6667, 0.3333, 0.225], ["Ga", 0.8333, 0.6667, 0.225], ["Ga", 0.8333, 0.1667, 0.225], ["N", 0.1667, 0.6667, 0.2388], ["N", 0.3333, 1.0, 0.2388], ["N", 0.1667, 0.1667, 0.2388], ["N", 0.3333, 0.5, 0.2388], ["N", 0.5, 0.8333, 0.2388], ["N", 0.5, 0.3333, 0.2388], ["N", 0.6667, 0.6667, 0.2388], ["N", 0.8333, 1.0, 0.2388], ["N", 0.6667, 0.1667, 0.2388], ["N", 0.8333, 0.5, 0.2388], ["N", 0.0, 0.8333, 0.2388], ["N", 1.0, 0.3333, 0.2388], ["H", 0.3333, 1.0, 0.2609], ["H", 0.1667, 0.1667, 0.2609], ["H", 0.3333, 0.5, 0.2609], ["H", 0.5, 0.8333, 0.2609], ["H", 0.6667, 0.6667, 0.2609], ["H", 0.6667, 0.1667, 0.2609], ["H", 0.8333, 0.5, 0.2609], ["H", 0.0, 0.8333, 0.2609], ["H", 1.0, 0.3333, 0.2609], ["La", 0.9764, 0.6219, 0.9258], ["O", 0.9298, 0.2816, 0.7639], ["O", 0.6621, 0.0173, 0.7612], ["La", 0.8531, 0.0718, 0.8001], ["O", 0.8619, 0.9292, 0.7596], ["La", 0.3502, 0.5669, 0.7401], ["La", 0.7548, 0.7072, 0.7954], ["O", 0.7137, 0.1286, 0.9011], ["O", 0.0003, 0.9919, 0.9593], ["O", 0.1896, 0.0212, 0.7559], ["O", 0.608, 0.1824, 0.8416], ["O", 0.3735, 0.6513, 0.6493], ["O", 0.1752, 0.3869, 0.7092], ["La", 0.2446, 0.7486, 0.6734], ["O", 0.3316, 0.6454, 0.9594], ["O", 0.3253, 0.5836, 0.799], ["La", 0.119, 0.2413, 0.8615], ["O", 0.1457, 0.3302, 0.6464], ["La", 0.2794, 0.6359, 0.8554], ["O", 0.1463, 0.8515, 0.6464], ["La", 0.9099, 0.1187, 0.9312], ["O", 0.5525, 0.1216, 0.7211], ["O", 0.284, 0.8457, 0.8228], ["O", 0.4909, 0.5461, 0.7028], ["O", 0.7867, 0.8948, 0.9028], ["Hf", 0.1778, 0.0202, 0.6747], ["O", 0.0837, 0.097, 0.9013], ["O", 0.1773, 0.8872, 0.8987], ["O", 0.103, 0.1742, 0.7987], ["O", 0.0208, 0.0185, 0.6992], ["La", 0.6071, 0.1163, 0.675], ["La", 0.3761, 0.0339, 0.8634], ["O", 0.4875, 0.0056, 0.9592], ["O", 0.5917, 0.4717, 0.8225], ["O", 0.0133, 0.6324, 0.6998], ["O", 0.83, 0.4297, 0.8204], ["O", 0.5315, 0.5724, 0.9178], ["O", 0.2271, 0.6962, 0.7553], ["La", 0.348, 0.8226, 0.9293], ["Hf", 0.6247, 0.3129, 0.8105], ["O", 0.1451, 0.2966, 0.9592], ["La", 0.3405, 0.3782, 0.8074], ["O", 0.8028, 0.0834, 0.7076], ["La", 0.6331, 0.2239, 0.9349], ["La", 0.2518, 0.4632, 0.9255], ["O", 0.7629, 0.413, 0.9022], ["O", 0.4525, 0.2175, 0.8989], ["O", 0.6303, 0.8713, 0.8189], ["La", 0.1397, 0.9684, 0.8046], ["O", 0.8054, 0.6505, 0.9586], ["La", 0.8552, 0.3275, 0.867], ["Hf", 0.5528, 0.7032, 0.6747], ["O", 0.1891, 0.615, 0.9025], ["La", 0.0902, 0.784, 0.7391], ["O", 0.2469, 0.922, 0.6999], ["La", 0.4178, 0.1942, 0.7456], ["Hf", 0.8583, 0.9881, 0.6735], ["La", 0.0952, 0.1714, 0.7414], ["La", 0.5779, 0.4497, 0.8828], ["Hf", 0.6944, 0.8848, 0.7351], ["O", 0.2905, 0.1897, 0.7034], ["O", 0.0332, 0.3163, 0.8986], ["O", 0.3388, 0.4514, 0.864], ["O", 0.4333, 0.8577, 0.8801], ["O", 0.5807, 0.721, 0.7602], ["O", 0.7988, 0.3417, 0.7045], ["O", 0.9969, 0.5207, 0.648], ["O", 0.816, 0.6754, 0.8981], ["O", 0.6685, 0.3014, 0.7679], ["La", 0.9798, 0.8865, 0.876], ["O", 0.9561, 0.6994, 0.7816], ["O", 0.7466, 0.808, 0.6972], ["La", 0.0271, 0.509, 0.7933], ["O", 0.8752, 0.132, 0.8482], ["O", 0.0033, 0.9938, 0.6456], ["O", 0.1947, 0.0698, 0.8488], ["O", 0.4482, 0.947, 0.6458], ["La", 0.4393, 0.8281, 0.7907], ["La", 0.666, 0.9486, 0.8686], ["O", 0.4134, 0.1996, 0.7989], ["O", 0.8333, 0.1448, 0.6498], ["O", 0.9845, 0.4945, 0.96], ["O", 0.694, 0.8529, 0.6457], ["O", 0.1654, 0.8296, 0.9583], ["O", 0.7963, 0.1892, 0.9628], ["O", 0.4067, 0.2198, 0.9633], ["O", 0.3204, 0.1631, 0.6466], ["Hf", 0.7148, 0.727, 0.9306], ["O", 0.9049, 0.8736, 0.8254], ["La", 0.9985, 0.3529, 0.6797], ["La", 0.8106, 0.5278, 0.6772], ["La", 0.2161, 0.0625, 0.9358], ["O", 0.3289, 0.3562, 0.7579], ["O", 0.6726, 0.834, 0.9594], ["O", 0.4981, 0.8012, 0.7046], ["Hf", 0.746, 0.2139, 0.7412], ["La", 0.341, 0.3678, 0.6727], ["O", 0.5593, 0.5411, 0.6471], ["O", 0.6769, 0.3292, 0.6487], ["O", 0.0783, 0.45, 0.8378]]}, "definitions": "The barrier for holes is the channel's valence edge less the insulator's, and that for electrons is the insulator's conduction edge less the channel's. By our own rule, the glass's valence edge passes over one filled level for every 20 anions, which in oxides usually puts it 0.2 to 0.7 eV under the highest, and with nitrogen can put it further. Its conduction edge passes over up to as many empty levels that are spread over fewer than ten atoms.", "run_times": ["r²SCAN and HSE06 on the channel's crystal (4 atoms): 11 s on 16 vCPUs (Intel Xeon).", "melt, quench and vibrations of the glass with PET-MAD, 6 runs (91 atoms): 1,328 to 1,493 s each on 4 vCPUs (AMD EPYC).", "r²SCAN relaxation of the glass in the DFT code, 6 runs (91 atoms): 168 to 348 s each on 16 vCPUs (AMD EPYC, Intel Xeon).", "levels of the glass in the DFT code, once with HSE06 and twice with dielectric-dependent PBE0, 6 runs (91 atoms): 283 to 843 s each on 16 vCPUs (AMD EPYC, Intel Xeon).", "melt and quench of the insulator on the channel with PET-MAD, 10 runs (268 atoms): 1,113 to 5,757 s each on 16 vCPUs (AMD EPYC).", "r²SCAN relaxation of the stack in the DFT code, 10 runs (358 atoms): 402 to 1,560 s each on 16 vCPUs (Intel Xeon)."]}